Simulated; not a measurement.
{"formula": "RbBr2F11", "space_group": "I4/mcm", "property": "effective masses", "method": {"name": "r²SCAN without spin–orbit coupling or phonons, as the bare bands' conductivity masses, averaged over each edge's carriers at 300 K", "program": "The DFT code and BoltzTraP2 26.3.1"}, "notes": ["A carrier's mass is the harmonic mean over directions.", "The distance to the next band is the least at one k-point, among the states within 0.1 eV of the edge.", "A density-of-states mass gives the effective density of states at 300 K, and can lie under the conductivity mass where a band isn't parabolic.", "Spin–orbit coupling splits a degenerate valence top, and can make the holes' density-of-states mass lighter.", "Coordinates of k are in the reciprocal axes of the conventional cell.", "The remaining notes are on the crystal's structure and ground state.", "The gap of a halide in r²SCAN is typically 25 to 35% too narrow, by our tests."], "caution": "Some of these results are doubtful; see the notes after them.", "values": {"electron_mass_mₑ": 4.6, "electron_masses_by_direction_mₑ": {"in the ab plane": 3.2, "along c": 31}, "electron_density_of_states_mass_mₑ": 4.7, "effective_density_of_conduction_states_at_300_K_per_cm3": 2.6e+20, "conduction_bottom_at": "zone-boundary point k = (0, 0, 1)", "distance_to_the_next_conduction_band_eV": 0.07, "hole_mass_mₑ": 25, "hole_masses_by_direction_mₑ": {"in the ab plane": 26, "along c": 24}, "hole_density_of_states_mass_mₑ": 19, "effective_density_of_valence_states_at_300_K_per_cm3": 2.1e+21, "valence_top_at": "zone-boundary point k = (0, 0, 1)", "distance_to_the_next_valence_band_eV": 0.0}, "structure": {"cell": {"a": 9.663, "c": 11.548}, "sites": [["Rb", "4a", 0, 0, 0.25], ["Br", "8h", 0.1598, 0.6598, 0], ["F", "4d", 0, 0.5, 0], ["F", "8h", 0.2876, 0.7876, 0], ["F", "32m", 0.0735, 0.2363, 0.3875]], "relaxed_in": "r²SCAN", "starting_structure": "a calculated one from the Alexandria database"}, "ground_state": {"method": "r²SCAN", "program": "dft", "energy_above_hull_meV_per_atom": 14, "magnetic_order": "none"}, "notes_on_the_results": {"notes": ["Two bands meet at the valence top, to within 5 meV.", "The remaining notes are on the crystal's structure and ground state.", "The crystal's relaxation began in space group Ibam with 28 atoms in the primitive cell, and ended within 0.03 Å of the higher symmetry of space group I4/mcm."], "on_the_method": {"known_error": "We have no test on bands as narrow as its electrons' and holes', whose masses depend strongly on the functional, and whose real carriers often hop as small polarons."}}, "run_times": {"this_property": ["r²SCAN single point with band energies, 5 runs (28 atoms, 16 k-points): from 12 s (bands at 25 k-points) to 61 s (bands at 320 k-points) on 16 vCPUs (Intel Xeon), summing to 3.7 min.", "r²SCAN single point with band energies (28 atoms, 16 k-points, bands at 1 k-point): 24 s on 4 vCPUs (Intel Xeon).", "BoltzTraP2, band interpolation and Boltzmann transport (28 atoms, 4 bands, 185 irreducible k-points): 4 s on 4 vCPUs (AMD EPYC).", "Together these used 62 vCPU-minutes."]}}